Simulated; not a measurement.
{"material": "amorphous SiO₂/largely crystalline HfO₂ with an oxide layer of 75% Ba and 25% Lu", "family": "dipole layers between amorphous silica and largely crystalline hafnia", "design": {"dopant": "Ba", "codopant": "Lu", "share": 25}, "added_cations_1e14_per_cm2": {"Ba": 5.44, "Lu": 1.81}, "method": "Learned potentials made this structure. NEP89 quenched the two films, and PET-MAD relaxed them, and then, with every mass set to 25 u, melted the middle of the stack at 5000 K, held it at 3200 K for 4.5 ps, cooled it to 1400 K in 9 ps and then to 100 K, and relaxed it. r²SCAN at 500 eV (PAW, Γ point, dipole correction) then relaxed it for up to 12 steps, towards 0.12 eV/Å. Atoms tagged 0 stayed where the potentials put them, and those tagged 2 moved as one body. The undoped stacks' and crystalline oxides' values were calculated beforehand in the DFT code, with the same PAW files. A threshold shift is the vacuum step of a blank, which is the same stack with a layer of HfO₂, less this stack's.", "check_against_measurements": "This method missed its check: for six elements, differences between mean shifts were 0.32 V off, where 0.25 was allowed and predicting no change gives 0.44. That supports a large change's direction, and not its size. The other quantities are unchecked. No measured shift was compared for Ba. No measured shift was compared for Lu.", "limits": "There is no silicon channel, gate metal or fixed charge, and the layer was put at the interface by hand. The potentials have no explicit long-range electrostatics. PET-MAD's energies favour large dipoles more than r²SCAN's do, so it probably exaggerates differences between layers. The slab's free faces can set its gap. The melt's height is fixed by an assumed volume for each oxide, which the added thickness mostly repeats.", "note": "This is one small glass. Its step scatters from glass to glass by 0.6 to 1.2 V, depending on the layer, so only the mean of many is a prediction. A state's shares are as the DFT code divides it among the atoms, and another division would give other shares.", "zero_of_the_shifts": "The blank only adds HfO₂ to HfO₂, which should shift nothing, yet its vacuum step lies 0.26 ± 0.05 V from that of the stack with no layer, for an unknown cause. So the zero of these shifts is unsure by about that much, and those from the blank were mostly more negative than the measured ones.", "threshold_shift_of_all_cells_V": {"mean": -1.091, "standard_error": 0.083, "cells": 128, "mean_from_the_stack_with_no_layer": -0.827}, "r2SCAN": {"vacuum_step_hafnia_less_silica_eV": -0.56, "slab_gap_eV": 4.454, "highest_filled_state_shares": {"O": 0.92, "Si": 0.0, "Hf": 0.04, "Lu": 0.04, "Ba": 0.01}, "lowest_empty_state_shares": {"O": 0.4, "Si": 0.0, "Hf": 0.6, "Lu": 0.0, "Ba": 0.0}, "threshold_shift_V": -0.823, "largest_force_left_eV_per_angstrom": 0.057, "dopants": {"Ba": {"effective_coordination_number": 5.87, "oxygen_bond_angstrom": 2.741, "share_of_its_oxygens_on_Si": 0.56, "share_of_its_oxygens_on_Hf": 0.53}, "Lu": {"effective_coordination_number": 5.37, "oxygen_bond_angstrom": 2.182, "share_of_its_oxygens_on_Si": 0.55, "share_of_its_oxygens_on_Hf": 0.45}}, "Si_O_Si_bridges": 42, "oxygens_on_one_Si": 12, "O_O_bonds": 0}, "structure_from_the_learned_potentials": {"cell_angstrom": [10.5, 10.5, 30.0], "elements": "O O O O O O O O Si O Si O O O Si O Si O O Si O Si O O Si Si Si O O O Si O O O Si O Si O O O Si O O O O O O O O Si Si Si Si O Si O O O O Si O O Si O Si O Si O O O Si Si Hf O O Hf Hf O O O O Hf O O O O O Hf O Hf O O O O Hf O O Hf O Hf O Hf O O O O O O Hf O O O O Hf Hf Hf O Hf O O Hf O O O Hf O Hf O O O Hf Hf O O Hf O Hf O O O Hf O Hf O O O O O O O O Lu Ba Lu Ba Ba Ba O Ba Ba O", "tags": "00101010110110110010100000011110010101010110100010100010111100111010101121212222121221211112112121121212221122221211212211212212212211211112121111111111111111111", "positions_angstrom": [[5.346, 7.885, 5.744], [6.791, 5.822, 6.145], [6.88, 10.206, 10.659], [0.037, 2.566, 6.96], [7.324, 4.601, 10.285], [3.437, 4.273, 8.379], [8.788, 5.379, 12.812], [1.665, 0.792, 5.992], [3.455, 9.893, 12.41], [6.917, 2.121, 10.31], [1.586, 2.216, 6.754], [9.732, 5.194, 10.2], [2.371, 8.739, 11.967], [2.336, 8.826, 7.49], [7.659, 0.782, 9.768], [1.658, 3.422, 10.088], [7.77, 0.373, 6.593], [4.191, 5.452, 6.12], [6.935, 3.71, 12.752], [1.474, 7.513, 7.967], [4.189, 2.617, 10.143], [8.383, 5.905, 6.414], [7.542, 0.557, 8.188], [5.347, 9.317, 7.94], [9.937, 8.491, 6.204], [5.214, 8.133, 9.055], [2.143, 9.734, 6.129], [10.475, 7.096, 12.094], [5.138, 1.799, 12.663], [3.025, 6.284, 11.536], [9.694, 1.332, 11.658], [5.153, 6.782, 8.14], [8.458, 3.424, 8.279], [2.897, 2.998, 12.384], [2.932, 2.97, 9.194], [10.264, 10.342, 16.705], [5.375, 6.476, 6.543], [0.583, 8.758, 14.654], [8.534, 5.994, 8.039], [4.978, 9.191, 12.293], [9.028, 3.075, 6.781], [8.974, 2.802, 11.664], [0.712, 4.546, 12.308], [8.937, 9.77, 6.294], [7.376, 8.354, 12.607], [9.098, 7.178, 5.667], [3.725, 9.862, 5.688], [1.899, 6.135, 7.187], [9.239, 0.741, 10.202], [8.52, 4.809, 9.15], [6.399, 8.948, 11.508], [2.922, 4.879, 6.948], [5.168, 9.394, 6.312], [10.449, 7.977, 7.658], [10.1, 8.886, 15.966], [0.84, 8.941, 5.425], [6.271, 7.849, 10.266], [3.303, 0.53, 11.251], [0.716, 1.839, 11.941], [1.456, 3.266, 11.668], [6.382, 10.398, 5.879], [2.355, 1.893, 8.14], [2.65, 7.612, 10.756], [3.852, 8.313, 9.882], [7.477, 3.277, 11.277], [8.192, 1.866, 6.085], [3.979, 1.954, 11.616], [2.261, 3.598, 6.156], [1.543, 7.371, 9.579], [8.988, 4.465, 5.93], [10.027, 5.597, 11.772], [8.043, 4.362, 13.886], [3.911, 2.384, 24.15], [1.234, 4.369, 16.168], [2.622, 4.137, 24.52], [7.966, 9.556, 20.313], [1.245, 4.136, 23.05], [0.123, 9.386, 22.753], [7.903, 5.879, 22.559], [7.898, 9.381, 22.559], [9.43, 0.275, 12.815], [3.908, 9.384, 24.15], [9.815, 9.085, 19.738], [5.376, 5.885, 22.752], [5.062, 7.634, 24.571], [6.516, 4.17, 20.956], [2.649, 9.384, 22.567], [2.651, 5.711, 20.369], [4.467, 6.701, 14.421], [8.132, 5.659, 20.458], [5.641, 0.884, 15.62], [7.867, 7.633, 24.511], [1.75, 9.389, 18.759], [10.42, 7.655, 17.005], [1.245, 7.637, 23.052], [1.236, 0.615, 20.895], [2.617, 0.634, 24.522], [5.424, 4.346, 19.123], [6.993, 9.18, 18.631], [3.913, 5.884, 24.148], [6.712, 0.598, 20.96], [6.496, 4.136, 23.045], [3.682, 0.906, 20.157], [10.308, 7.637, 24.575], [5.064, 4.135, 24.572], [2.619, 7.637, 24.523], [8.972, 3.895, 20.005], [2.974, 2.096, 16.149], [9.156, 9.384, 24.143], [2.653, 5.888, 22.566], [0.126, 2.386, 22.754], [5.372, 9.386, 22.755], [1.48, 4.156, 21.005], [9.158, 2.385, 24.143], [4.385, 1.88, 14.629], [2.293, 2.327, 20.424], [5.059, 0.636, 24.574], [5.807, 7.548, 18.911], [7.866, 0.637, 24.508], [10.306, 0.635, 24.572], [5.313, 5.492, 15.678], [9.602, 6.456, 19.507], [7.869, 4.138, 24.52], [4.384, 8.801, 19.516], [6.489, 0.636, 23.042], [7.9, 2.393, 22.56], [7.727, 2.386, 20.362], [0.128, 5.887, 22.759], [10.31, 4.134, 24.574], [1.752, 5.939, 18.642], [1.243, 0.636, 23.05], [9.158, 5.883, 24.146], [8.82, 0.94, 19.574], [4.564, 6.103, 19.892], [6.492, 7.636, 23.042], [4.701, 3.865, 14.679], [2.841, 9.584, 20.413], [6.966, 5.69, 18.767], [3.517, 3.72, 19.52], [2.651, 2.382, 22.568], [0.574, 7.648, 18.944], [5.373, 2.386, 22.754], [2.53, 3.609, 17.34], [1.749, 7.587, 20.809], [7.174, 5.327, 14.887], [6.492, 2.686, 18.797], [5.553, 7.164, 16.971], [7.024, 7.615, 20.786], [1.389, 2.328, 18.568], [8.662, 8.687, 15.204], [3.295, 0.085, 13.852], [9.456, 8.681, 13.177], [5.345, 5.781, 12.142], [0.18, 0.4, 18.763], [0.492, 1.644, 14.884], [1.932, 6.544, 14.111], [6.107, 8.922, 15.039], [9.006, 3.437, 14.733], [5.235, 0.577, 18.142], [9.421, 4.956, 17.175], [4.448, 4.517, 17.294]]}, "structure_after_r2SCAN": {"cell_angstrom": [10.5, 10.5, 30.0], "elements": "O O O O O O O O Si O Si O O O Si O Si O O Si O Si O O Si Si Si O O O Si O O O Si O Si O O O Si O O O O O O O O Si Si Si Si O Si O O O O Si O O Si O Si O Si O O O Si Si Hf O O Hf Hf O O O O Hf O O O O O Hf O Hf O O O O Hf O O Hf O Hf O Hf O O O O O O Hf O O O O Hf Hf Hf O Hf O O Hf O O O Hf O Hf O O O Hf Hf O O Hf O Hf O O O Hf O Hf O O O O O O O O Lu Ba Lu Ba Ba Ba O Ba Ba O", "tags": "00101010110110110010100000011110010101010110100010100010111100111010101121212222121221211112112121121212221122221211212211212212212211211112121111111111111111111", "positions_angstrom": [[5.346, 7.885, 5.744], [6.791, 5.822, 6.145], [6.91, 10.158, 10.673], [0.037, 2.566, 6.96], [7.338, 4.565, 10.281], [3.437, 4.273, 8.379], [8.837, 5.271, 12.804], [1.665, 0.792, 5.992], [3.487, 9.787, 12.337], [6.938, 2.075, 10.268], [1.586, 2.216, 6.754], [9.754, 5.128, 10.182], [2.384, 8.644, 11.94], [2.336, 8.826, 7.49], [7.679, 0.726, 9.766], [1.668, 3.41, 10.089], [7.77, 0.373, 6.593], [4.191, 5.452, 6.12], [6.982, 3.599, 12.707], [1.474, 7.513, 7.967], [4.199, 2.565, 10.102], [8.383, 5.905, 6.414], [7.542, 0.557, 8.188], [5.347, 9.317, 7.94], [9.937, 8.491, 6.204], [5.214, 8.133, 9.055], [2.143, 9.734, 6.129], [10.567, 6.958, 12.037], [5.206, 1.642, 12.559], [3.016, 6.175, 11.468], [9.732, 1.246, 11.6], [5.153, 6.782, 8.14], [8.458, 3.424, 8.279], [2.941, 2.866, 12.344], [2.932, 2.97, 9.194], [10.262, 10.049, 16.567], [5.375, 6.476, 6.543], [0.664, 8.622, 14.505], [8.534, 5.994, 8.039], [5.006, 9.075, 12.266], [9.028, 3.075, 6.781], [9.029, 2.725, 11.585], [0.74, 4.419, 12.314], [8.937, 9.77, 6.294], [7.428, 8.229, 12.536], [9.098, 7.178, 5.667], [3.725, 9.862, 5.688], [1.899, 6.135, 7.187], [9.27, 0.669, 10.14], [8.52, 4.809, 9.15], [6.436, 8.873, 11.486], [2.922, 4.879, 6.948], [5.168, 9.394, 6.312], [10.449, 7.977, 7.658], [10.171, 8.608, 15.814], [0.84, 8.941, 5.425], [6.3, 7.818, 10.216], [3.36, 0.412, 11.161], [0.764, 1.721, 11.862], [1.496, 3.16, 11.66], [6.382, 10.398, 5.879], [2.355, 1.893, 8.14], [2.648, 7.527, 10.736], [3.848, 8.256, 9.872], [7.527, 3.207, 11.233], [8.192, 1.866, 6.085], [4.021, 1.84, 11.552], [2.261, 3.598, 6.156], [1.532, 7.343, 9.564], [8.988, 4.465, 5.93], [10.072, 5.471, 11.761], [8.111, 4.187, 13.834], [3.854, 1.987, 23.949], [1.269, 4.005, 15.965], [2.564, 3.74, 24.319], [7.928, 9.18, 20.122], [1.188, 3.739, 22.849], [0.066, 8.989, 22.552], [7.846, 5.482, 22.358], [7.84, 8.984, 22.358], [9.469, 0.166, 12.734], [3.85, 8.987, 23.949], [9.77, 8.698, 19.522], [5.319, 5.488, 22.551], [5.004, 7.237, 24.37], [6.464, 3.788, 20.759], [2.592, 8.987, 22.366], [2.602, 5.323, 20.191], [4.538, 6.434, 14.296], [8.096, 5.274, 20.251], [5.763, 0.597, 15.484], [7.81, 7.236, 24.31], [1.722, 9.012, 18.568], [10.528, 7.325, 16.771], [1.187, 7.24, 22.851], [1.172, 0.237, 20.693], [2.559, 0.237, 24.32], [5.386, 3.978, 18.949], [6.946, 8.81, 18.451], [3.856, 5.487, 23.947], [6.648, 0.209, 20.754], [6.439, 3.738, 22.844], [3.624, 0.524, 19.992], [10.251, 7.24, 24.374], [5.006, 3.738, 24.371], [2.562, 7.24, 24.322], [8.91, 3.506, 19.81], [3.107, 1.806, 16.076], [9.099, 8.987, 23.942], [2.596, 5.491, 22.365], [0.068, 1.989, 22.553], [5.315, 8.989, 22.554], [1.424, 3.77, 20.803], [9.1, 1.988, 23.942], [4.503, 1.639, 14.553], [2.237, 1.949, 20.23], [5.002, 0.238, 24.373], [5.758, 7.185, 18.782], [7.809, 0.24, 24.306], [10.249, 0.238, 24.37], [5.361, 5.229, 15.58], [9.542, 6.082, 19.262], [7.812, 3.74, 24.319], [4.334, 8.43, 19.36], [6.432, 0.239, 22.841], [7.842, 1.996, 22.358], [7.657, 1.996, 20.168], [0.071, 5.49, 22.558], [10.253, 3.736, 24.372], [1.716, 5.534, 18.449], [1.185, 0.239, 22.849], [9.1, 5.486, 23.944], [8.766, 0.553, 19.399], [4.512, 5.725, 19.734], [6.434, 7.239, 22.84], [4.815, 3.61, 14.571], [2.788, 9.208, 20.234], [6.916, 5.313, 18.566], [3.482, 3.338, 19.347], [2.594, 1.985, 22.367], [0.546, 7.275, 18.755], [5.316, 1.989, 22.553], [2.529, 3.313, 17.218], [1.688, 7.193, 20.608], [7.277, 5.091, 14.916], [6.419, 2.3, 18.605], [5.491, 6.9, 16.844], [6.988, 7.227, 20.595], [1.341, 1.971, 18.37], [8.743, 8.379, 15.055], [3.284, 0.002, 13.76], [9.525, 8.551, 13.045], [5.332, 5.63, 12.029], [0.149, 0.043, 18.617], [0.639, 1.334, 14.792], [1.958, 6.341, 14.11], [6.221, 8.632, 15.0], [9.087, 3.199, 14.585], [5.166, 0.195, 17.982], [9.435, 4.561, 17.006], [4.408, 4.26, 17.144]]}, "run_times": ["melt and quench of 2 cells with the learned potential PET-MAD, 64 runs (161 atoms): 1,954 to 5,116 s each on 4 vCPUs (AMD EPYC, Intel Xeon).", "r²SCAN relaxation, 128 runs (161 atoms): 110 to 1,022 s each on 16 vCPUs (AMD EPYC, Intel Xeon).", "HSE06 single point, 4 runs (161 atoms): 421 to 685 s each on 16 vCPUs (AMD EPYC, Intel Xeon)."]}